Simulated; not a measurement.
{"formula": "KPtTeO6", "space_group": "P312", "property": "relaxed structure and formation energy", "method": {"name": "r²SCAN", "program": "dft", "known_error": "On oxides and halides in our tests, it missed measured formation enthalpies by 0.07 eV per atom and volumes by 1% on average. Its competing phases and elements may have used any of our builds. Put on one zero, their energies agreed within 0.13 meV per atom in nine of ten, but about one magnetic run in fifty ended in another state."}, "notes": ["A learned potential took the relaxation's first steps, and DFT finished it. No distortion of lower symmetry was looked for, except any that an order of spins or orbitals brings, so the crystal may be unstable against one.", "The values with spin–orbit coupling rest on a further run, with no atom moved and the spins started along c. All the others leave it out.", "The hull is built from a list of measured and predicted phases of these elements, in the same method. Most of those were relaxed by a learned potential and then loosely by DFT, which in a few left the potential's cell as it was.", "In our tests the cohesive energies of 22 transition metals missed by 0.4 eV per atom on average, and a compound carries its elements' errors in proportion.", "The formation energy is relative to bcc K, fcc Pt, trigonal Te and O₂ molecules.", "Our list of phases has no other structure of this formula, so none was compared.", "Its two gaps alone don't show whether spin–orbit coupling has inverted the bands.", "Without a U, r²SCAN can turn an insulating oxide or halide with moments into a metal.", "r²SCAN can give a metal moments that are too large, or that the real one lacks, and can choose the wrong order."], "caution": "Some of these results are doubtful; see the notes after them.", "values": {"formation_energy_eV_per_atom": -1.036, "energy_above_hull_meV_per_atom": 34, "cohesive_energy_eV_per_atom": 3.91, "band_gap_eV": 0.0, "states_at_fermi_level_per_eV_per_atom": 0.12, "unenhanced_sommerfeld_coefficient_mJ_per_K2_per_mol_of_atoms": 0.29, "density_g_per_cm3": 5.38, "volume_Å3_per_atom": 15.71, "magnetic_order": "ferromagnetic", "kind_of_order_is_decided_in_this_method": false, "net_moment_μB_per_formula_unit": 1.0, "formation_energy_with_spin_orbit_eV_per_atom": -1.044, "band_gap_with_spin_orbit_eV": 0.07, "dimensions_of_bonding": 3, "is_polar": false, "nearest_neighbours_Å": {"Te–O": 1.95, "Pt–O": 1.98, "K–O": 2.74}, "neighbours": {"K": "6 O at 2.74 Å [KO₆ octahedron, angles 76 to 105°]", "Pt": "6 O at 1.98 Å [PtO₆ octahedron, angles 79 to 96°]", "Te": "6 O at 1.95 Å [TeO₆ octahedron, angles 81 to 96°]", "O": "1 Te at 1.95 Å, 1 Pt at 1.98 Å (Te–O–Pt 100°) and 1 K at 2.74 Å"}, "lowest_mixture_of_other_formulas": [{"formula": "K2PtTe3O12", "space_group": "R-3m", "share_of_atoms": 0.667, "formation_energy_eV_per_atom": -1.217, "structure_is_by_analogy": true}, {"formula": "K2Pt3O7", "space_group": "Pnma", "share_of_atoms": 0.222, "formation_energy_eV_per_atom": -1.0, "structure_is_by_analogy": true}, {"formula": "O2", "space_group": "C2/m", "share_of_atoms": 0.056, "formation_energy_eV_per_atom": -0.028, "structure_is_from": "the Materials Project"}, {"formula": "PtO2", "space_group": "Pnnm", "share_of_atoms": 0.056, "formation_energy_eV_per_atom": -0.625, "structure_is_from": "the Materials Project"}], "energy_above_that_mixture_meV_per_atom": 34}, "structure": {"cell": {"a": 5.207, "c": 6.022}, "sites": [["K", "1a", 0, 0, 0], ["Pt", "1d", "1/3", "2/3", 0.5], ["Te", "1f", "2/3", "1/3", 0.5], ["O", "6l", 0.3768, 0.0047, 0.68]], "relaxed_in": "r²SCAN", "before_relaxation": {"source": "a calculated one from the Alexandria database", "space_group": "P312", "cell": {"a": 5.283, "c": 6.098}, "sites": [["K", "1a", 0, 0, 0], ["Pt", "1d", "1/3", "2/3", 0.5], ["Te", "1f", "2/3", "1/3", 0.5], ["O", "6l", 0.3772, 0.0047, 0.6808]]}}, "notes_on_the_results": {"notes": ["The states at the Fermi level are averaged over about 0.1 eV. Its bands overlap so little that this average may be what gives it most of them, so they and the Sommerfeld coefficient are only rough.", "Through its 6 O, Pt shares edges with 3 Te. Through its 6 O, Te shares edges with 3 Pt. That count leaves out K.", "The relaxed crystal is itself among the listed phases, one from Alexandria.", "The magnetic order is undecided, since the lowest states are too close to rank with confidence.", "A distortion to a lower symmetry strains the crystal by up to 1.6% and shifts atoms by up to 0.04 Å, which is averaged out in the structure that is given. Before that averaging, Pt has 6 O (2 at 1.95 and 4 at 2.00 Å).", "Any gap is under 0.05 eV, as the valence and conduction bands touch or nearly do. They are at most 0.01 eV apart."]}, "run_times": {"relaxation_and_ground_state": ["The learned potential PET-MAD, first guess at the structure, which DFT may not use (9 atoms): 11 s on 4 vCPUs (AMD EPYC).", "r²SCAN single point, 9 runs (9 atoms): from 13 s (81 k-points, spin-polarised) to 46 s (192 k-points, spin-polarised, light settings) on 4 vCPUs (Intel Xeon), summing to 4.1 min.", "r²SCAN single point, 16 runs (spin-polarised): from 8 s (18 atoms, 147 k-points, light settings) to 39 s (18 atoms, 384 k-points) on 16 vCPUs, summing to 4.5 min.", "r²SCAN relaxation, 7 runs (spin-polarised): from 13 s (9 atoms, 294 k-points, 6 steps) to 2.5 min (36 atoms, 72 k-points, 12 steps) on 16 vCPUs (AMD EPYC), summing to 7.4 min.", "r²SCAN single point with band energies, 3 runs (9 atoms, 700 k-points, spin-polarised): from 21 s (bands at 13 k-points) to 52 s (bands at 440 k-points) on 16 vCPUs, summing to 95 s.", "r²SCAN single point with density of states (9 atoms, 180 k-points, 1,440-point k-mesh for the density of states, spin-polarised): 33 s on 16 vCPUs (AMD EPYC).", "r²SCAN+SOC single point with density of states (9 atoms, 180 k-points, 1,440-point k-mesh for the density of states): 3.7 min on 16 vCPUs (AMD EPYC).", "r²SCAN+SOC single point with band energies, 2 runs (9 atoms, 180 k-points): 16 s (with a search for the band edges over many further k-points) and 22 s (bands at 20 k-points) on 16 vCPUs (AMD EPYC).", "Together these used 5.2 vCPU-hours."]}}